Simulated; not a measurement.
{"formula": "Y2Fe3Ge4", "space_group": "Cmce", "property": "magnetic ground state among collinear orders", "method": {"name": "r²SCAN", "program": "dft", "known_error": "On metals of V to Ni other than oxides and halides in our tests, it told rightly whether a magnet has a net moment or is an antiferromagnet in 82 of 96, made strong magnets' net moments 14% too large on average, and gave moments to 13 of 22 that have no magnetic order. Its competing phases and elements may have used any of our builds. Put on one zero, their energies agreed within 0.13 meV per atom in nine of ten, but about one magnetic run in fifty ended in another state."}, "notes": ["The moments are spins alone, and a site's is that within a sphere whose radius is about 0.4 of its atom's shortest bond.", "A label such as Fe1 counts that element's sites, in the structure's order.", "r²SCAN puts the magnetic metals Cr, Fe and Co too low in energy beside many of their compounds, so one that has been made can seem unstable, most of all where that element is among its competing phases.", "Plain r²SCAN's moments in the antiferromagnetic metals that we tested were about right where the measured ones are large, but 1 to 2 μB too high where those are about 2 μB or less. Plain r²SCAN also gives moments, small or large, to many metals that have no magnetic order."], "caution": "Some of these results are doubtful; see the notes after them.", "structure": {"cell": {"a": 5.504, "b": 15.009, "c": 7.394}, "sites": [["Y", "8f", 0, 0.111, 0.4098], ["Fe", "4a", 0, 0, 0], ["Fe", "8e", 0.25, 0.2835, 0.25], ["Ge", "8e", 0.25, 0.448, 0.25], ["Ge", "8f", 0, 0.1875, 0.0388]], "relaxed_in": "r²SCAN", "starting_structure": "a calculated one from the Alexandria database"}, "values": {"magnetic_order": "antiferromagnetic", "kind_of_order_is_decided_in_this_method": true, "net_moment_μB_per_formula_unit": 0.0, "site_moments_μB": {"Fe1": [2.51, -2.51], "Fe2": [2.64, -2.64]}, "list_of_orders": [{"order": "the ground state's order (spins opposed in none of the Fe2–Fe2 pairs at 2.72 Å, all of the Fe1–Fe2 pairs at 3.91 Å, all of the Fe2–Fe2 pairs at 3.96 Å and none of the Fe1–Fe1 pairs at 4.65 Å)", "energy_meV_per_magnetic_atom": -28}, {"order": "spins opposed in none of the Fe2–Fe2 pairs at 2.72 Å, half of the Fe1–Fe2 pairs at 3.91 Å, all of the Fe2–Fe2 pairs at 3.96 Å and none of the Fe1–Fe1 pairs at 4.65 Å", "energy_meV_per_magnetic_atom": -15.1}, {"order": "spins opposed in none of the Fe2–Fe2 pairs at 2.72 Å, all of the Fe1–Fe2 pairs at 3.91 Å, none of the Fe2–Fe2 pairs at 3.96 Å and none of the Fe1–Fe1 pairs at 4.65 Å", "energy_meV_per_magnetic_atom": -10.1}, {"order": "spins opposed in all of the Fe2–Fe2 pairs at 2.72 Å, half of the Fe1–Fe2 pairs at 3.91 Å, all of the Fe2–Fe2 pairs at 3.96 Å and none of the Fe1–Fe1 pairs at 4.65 Å", "energy_meV_per_magnetic_atom": -3.4}, {"order": "parallel spins", "energy_meV_per_magnetic_atom": 0}]}, "ground_state": {"method": "r²SCAN", "program": "dft", "energy_above_hull_meV_per_atom": 117}, "notes_on_the_results": {"notes": ["By their coarse meshes of k-points, the list's energies can be several meV off.", "Spins are parallel out to 2.75 Å, and opposed in all of the Fe2–Fe2 pairs at 3.83 Å and in all of the Fe1–Fe2 pairs at 3.98 Å. The spins form alternating (010) layers, 1.0 to 3.3 Å apart.", "This is the lowest state found from 20 collinear starts. The list's distances and energies, per Fe, are from rougher runs with fewer k-points, on the structure relaxed from parallel spins. With the two compared states relaxed and with the full k-points, this state lies 49 meV per Fe below parallel spins. The list leaves out further states, from −3.7 up."]}}